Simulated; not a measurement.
{"formula": "Ba3Fe2TeO9", "space_group": "P6_3mc", "property": "phonon spectrum", "method": {"name": "harmonic phonons by finite displacements in r²SCAN+U", "program": "The DFT code for the forces and phonopy 4.13 for the interpolation, with our own scripts for the force constants and sums", "known_error": "In our tests of r²SCAN on magnetic insulators, mostly with a U, the highest optical frequency at Γ, without any longitudinal shift, was typically 1% from the measured one and at worst 35% (17 crystals), and the entropy, which lacks the spins' part, up to 22% too low (4)."}, "notes": ["The force constants are from frozen waves at 4 distinct wavevectors, on a superlattice that is at least 11 Å across.", "The LO–TO splitting is from Born charges and ε∞ found by perturbation theory with PBEsol+U, on the crystal as relaxed in PBEsol+U, with a U of 3.5 eV on Fe, so the longitudinal modes and the highest frequency are less sure than the rest.", "The sums over the modes are given whether or not the crystal survives to each temperature, and leave out anharmonicity, thermal expansion and the spins' part.", "An instability between the calculated wavevectors could be missed, as could a weak one to a uniform strain.", "The Debye temperature is that of a Debye spectrum with the same mean frequency, and can lie far from the usual one, which rests on the sound waves.", "The dispersion's lines are in the reciprocal axes of the conventional cell, and run from Γ up to the wave that doubles the primitive cell. A point with * is interpolated, which is least sure for the lowest branches, and can make a real mode imaginary. At ζ = 0 the longitudinal modes have their shift for that direction.", "The values leave out spin–orbit coupling.", "The remaining notes are on the crystal's structure and ground state.", "In our tests on oxides, the gap in r²SCAN with a U missed measured ones by 0.5 eV on average, and was about as often too wide as too narrow.", "r²SCAN+U can choose the wrong magnetic order, or give one to a crystal that really has none."], "structure": {"cell": {"a": 5.783, "c": 14.256}, "sites": [["Ba", "2a", 0, 0, 0], ["Ba", "2b", "1/3", "2/3", 0.1522], ["Ba", "2b", "1/3", "2/3", 0.8367], ["Fe", "2a", 0, 0, 0.2383], ["Fe", "2b", "1/3", "2/3", 0.6057], ["Te", "2b", "1/3", "2/3", 0.4072], ["O", "6c", 0.1647, 0.8353, 0.668], ["O", "6c", 0.173, 0.827, 0.3327], ["O", "6c", 0.4844, 0.5156, 0.4927]], "relaxed_in": "r²SCAN+U (U = 2.5 eV on Fe)", "starting_structure": "a calculated one from the Materials Project"}, "values": {"has_imaginary_modes": false, "highest_frequency_cm-1": 742, "optical_frequencies_at_gamma_cm-1": [53, 53, 56, 56, 73, 73, 85, 90, 99, 103, 110, 110, 114, 116, 116, 117, 119, 119, 122, 132, 132, 138, 138, 139, 139, 152, 152, 154, 154, 154, 160, 176, 194, 204, 224, 224, 225, 225, 231, 263, 267, 270, 270, 277, 277, 296, 296, 296, 298, 298, 319, 327, 327, 328, 332, 332, 373, 373, 377, 377, 384, 402, 408, 408, 409, 409, 420, 456, 501, 539, 539, 544, 544, 560, 560, 566, 566, 597, 597, 598, 598, 636, 680, 681, 705, 739, 742], "frequencies_at_zone_boundary_cm-1": {"A": [30, 30, 30, 30, 68, 68, 69, 69, 69, 69, 91, 91, 105, 105, 113, 113, 113, 113, 125, 125, 125, 125, 135, 135, 139, 139, 139, 139, 145, 145, 152, 152, 152, 152, 193, 193, 224, 224, 224, 224, 227, 227, 265, 265, 275, 275, 275, 275, 295, 295, 295, 295, 321, 321, 330, 330, 330, 330, 375, 375, 375, 375, 390, 390, 409, 409, 409, 409, 416, 416, 502, 502, 541, 541, 541, 541, 563, 563, 563, 563, 598, 598, 598, 598, 680, 680, 704, 704, 741, 741], "M": [66, 70, 74, 81, 84, 84, 87, 89, 90, 90, 96, 99, 101, 101, 104, 114, 117, 130, 132, 132, 133, 139, 142, 145, 156, 156, 158, 159, 164, 170, 182, 187, 196, 199, 207, 218, 223, 224, 241, 243, 245, 248, 257, 260, 267, 269, 283, 287, 291, 296, 297, 303, 305, 310, 313, 324, 330, 342, 347, 347, 380, 381, 393, 401, 406, 408, 417, 421, 444, 445, 456, 461, 542, 545, 559, 562, 581, 584, 597, 598, 611, 611, 623, 624, 668, 676, 679, 695, 726, 733], "L": [70, 70, 77, 77, 84, 84, 88, 88, 88, 88, 99, 99, 100, 100, 108, 108, 119, 119, 131, 131, 142, 142, 143, 143, 158, 158, 161, 161, 165, 165, 187, 187, 198, 198, 210, 210, 219, 219, 243, 243, 249, 249, 258, 258, 265, 265, 289, 289, 292, 292, 299, 299, 315, 315, 319, 319, 322, 322, 354, 354, 380, 380, 397, 397, 407, 407, 418, 418, 445, 445, 458, 458, 543, 543, 561, 561, 582, 582, 598, 598, 613, 613, 622, 622, 670, 670, 689, 689, 730, 730]}, "dispersion_cm-1": {"(ζ, 0, 0)": {"ζ = 0": [0, 0, 0, 53, 53, 56, 56, 73, 77, 85, 90, 99, 103, 110, 111, 114, 116, 116, 117, 119, 121, 122, 132, 132, 138, 138, 139, 150, 152, 154, 154, 154, 160, 174, 176, 194, 204, 224, 225, 225, 231, 238, 263, 267, 270, 270, 277, 292, 296, 296, 298, 298, 308, 319, 327, 328, 332, 332, 342, 373, 373, 377, 384, 394, 402, 408, 408, 409, 420, 430, 456, 501, 539, 544, 544, 547, 560, 560, 566, 572, 597, 598, 598, 636, 680, 680, 681, 705, 739, 742], "ζ = 1/4*": [42, 47, 68, 71, 75, 79, 85, 86, 87, 88, 95, 105, 106, 106, 110, 112, 112, 115, 118, 124, 133, 137, 139, 142, 143, 150, 152, 153, 157, 161, 166, 168, 172, 176, 194, 204, 220, 220, 223, 231, 234, 254, 268, 269, 273, 275, 280, 284, 286, 290, 293, 305, 311, 316, 318, 323, 330, 339, 350, 352, 375, 380, 386, 399, 406, 408, 409, 412, 443, 447, 450, 466, 540, 545, 559, 560, 563, 565, 591, 592, 597, 598, 623, 631, 675, 678, 682, 692, 733, 738], "ζ = 1/2": [66, 70, 74, 81, 84, 84, 87, 89, 90, 90, 96, 99, 101, 101, 104, 114, 117, 130, 132, 132, 133, 139, 142, 145, 156, 156, 158, 159, 164, 170, 182, 187, 196, 199, 207, 218, 223, 224, 241, 243, 245, 248, 257, 260, 267, 269, 283, 287, 291, 296, 297, 303, 305, 310, 313, 324, 330, 342, 347, 347, 380, 381, 393, 401, 406, 408, 417, 421, 444, 445, 456, 461, 542, 545, 559, 562, 581, 584, 597, 598, 611, 611, 623, 624, 668, 676, 679, 695, 726, 733]}, "(ζ, ζ, 0)": {"ζ = 0": [0, 0, 0, 53, 53, 56, 56, 73, 77, 85, 90, 99, 103, 110, 111, 114, 116, 116, 117, 119, 121, 122, 132, 132, 138, 138, 139, 150, 152, 154, 154, 154, 160, 174, 176, 194, 204, 224, 225, 225, 231, 238, 263, 267, 270, 270, 277, 292, 296, 296, 298, 298, 308, 319, 327, 328, 332, 332, 342, 373, 373, 377, 384, 394, 402, 408, 408, 409, 420, 430, 456, 501, 539, 544, 544, 547, 560, 560, 566, 572, 597, 598, 598, 636, 680, 680, 681, 705, 739, 742], "ζ = 1/3*": [67, 67, 83, 83, 83, 87, 89, 89, 91, 95, 99, 99, 105, 105, 105, 107, 121, 121, 132, 132, 146, 150, 150, 150, 159, 167, 167, 170, 176, 176, 183, 185, 189, 189, 198, 198, 220, 241, 241, 242, 249, 249, 263, 263, 267, 284, 284, 285, 292, 292, 295, 306, 306, 311, 324, 324, 326, 326, 346, 346, 382, 384, 393, 393, 413, 413, 422, 422, 442, 442, 455, 457, 553, 553, 561, 561, 574, 574, 597, 599, 615, 615, 626, 626, 674, 674, 687, 687, 723, 728], "ζ = 1/2": [66, 70, 74, 81, 84, 84, 87, 89, 90, 90, 96, 99, 101, 101, 104, 114, 117, 130, 132, 132, 133, 139, 142, 145, 156, 156, 158, 159, 164, 170, 182, 187, 196, 199, 207, 218, 223, 224, 241, 243, 245, 248, 257, 260, 267, 269, 283, 287, 291, 296, 297, 303, 305, 310, 313, 324, 330, 342, 347, 347, 380, 381, 393, 401, 406, 408, 417, 421, 444, 445, 456, 461, 542, 545, 559, 562, 581, 584, 597, 598, 611, 611, 623, 624, 668, 676, 679, 695, 726, 733]}, "(0, 0, ζ)": {"ζ = 0": [0, 0, 0, 53, 53, 56, 56, 73, 73, 85, 92, 99, 104, 110, 110, 114, 116, 116, 119, 119, 122, 132, 132, 138, 138, 139, 139, 140, 152, 152, 154, 154, 154, 160, 176, 194, 204, 224, 224, 225, 225, 250, 263, 267, 270, 270, 277, 277, 296, 296, 298, 298, 311, 327, 327, 328, 332, 332, 373, 373, 377, 377, 384, 398, 404, 408, 408, 409, 409, 420, 497, 501, 539, 539, 544, 544, 560, 560, 566, 566, 597, 597, 598, 598, 679, 680, 693, 705, 739, 742], "ζ = 1/4*": [15, 15, 36, 44, 44, 63, 63, 72, 72, 84, 92, 94, 104, 110, 111, 111, 115, 115, 120, 120, 126, 129, 129, 138, 138, 139, 139, 142, 146, 152, 152, 152, 153, 153, 183, 201, 207, 224, 224, 225, 225, 244, 263, 267, 271, 271, 277, 277, 296, 296, 297, 297, 315, 326, 328, 328, 331, 331, 373, 373, 377, 377, 386, 395, 408, 408, 409, 409, 410, 419, 499, 502, 540, 540, 543, 543, 561, 561, 565, 565, 597, 597, 598, 598, 679, 680, 697, 706, 739, 742], "ζ = 1/2": [30, 30, 30, 30, 68, 68, 69, 69, 69, 69, 91, 91, 105, 105, 113, 113, 113, 113, 125, 125, 125, 125, 135, 135, 139, 139, 139, 139, 145, 145, 152, 152, 152, 152, 193, 193, 224, 224, 224, 224, 227, 227, 265, 265, 275, 275, 275, 275, 295, 295, 295, 295, 321, 321, 330, 330, 330, 330, 375, 375, 375, 375, 390, 390, 409, 409, 409, 409, 416, 416, 502, 502, 541, 541, 541, 541, 563, 563, 563, 563, 598, 598, 598, 598, 680, 680, 704, 704, 741, 741]}}, "density_of_states": {"bin_width_cm-1": 40, "percent_of_modes": [0, 5, 15, 12, 7, 6, 7, 9, 6, 5, 5, 4, 0, 4, 6, 4, 2, 2, 2]}, "mean_frequency_cm-1": 306, "mean_frequency_by_element_cm-1": {"Ba": 104, "Fe": 250, "Te": 258, "O": 391}, "debye_temperature_of_the_mean_frequency_K": 587, "widest_gap_cm-1": 37, "branch_groups": [{"branches": 72, "range_cm-1": [0, 502], "kinetic_energy_percent": {"O": 52, "Ba": 25, "Fe": 16}}, {"branches": 12, "range_cm-1": [539, 636], "kinetic_energy_percent": {"O": 93}}, {"branches": 4, "range_cm-1": [668, 706], "kinetic_energy_percent": {"O": 95}}, {"branches": 2, "range_cm-1": [723, 742], "kinetic_energy_percent": {"O": 94}}], "zero_point_energy_meV_per_atom": 56.9, "vibrational_free_energy_meV_per_atom": {"50 K": 57, "100 K": 54, "200 K": 43, "298 K": 22, "600 K": -77, "1000 K": -266}, "vibrational_entropy_J_per_K_mol_atoms": {"50 K": 1.9, "100 K": 6.7, "200 K": 16.0, "298 K": 23.4, "600 K": 38.9, "1000 K": 51.2}, "isochoric_heat_capacity_J_per_K_mol_atoms": {"50 K": 4.2, "100 K": 9.9, "200 K": 16.9, "298 K": 20.2, "600 K": 23.5, "1000 K": 24.4}, "isochoric_specific_heat_at_298_K_J_per_g_K": 0.381, "mean_on_site_force_constant_N_per_m": {"Ba": 103, "Fe": 246, "Te": 731, "O": 175}, "rms_displacement_along_one_axis_at_298_K_Å": {"Ba": 0.082, "Fe": 0.069, "Te": 0.059, "O": 0.091}, "rms_displacement_along_one_axis_at_0_K_Å": {"Ba": 0.036, "Fe": 0.039, "Te": 0.029, "O": 0.06}, "rms_displacement_by_axis_at_298_K_Å": {"Ba": {"c": 0.087, "perpendicular to c": 0.079}, "Fe": {"c": 0.066, "perpendicular to c": 0.07}, "Te": {"c": 0.057, "perpendicular to c": 0.06}, "O": {"c": 0.092, "perpendicular to c": 0.09}}}, "ground_state": {"method": "r²SCAN+U", "program": "dft", "energy_above_hull_meV_per_atom": 0, "magnetic_order": "antiferromagnetic"}, "notes_on_the_results": {"notes": ["The optical frequencies at Γ are without the shift of the longitudinal modes, which takes none above the highest.", "The zone's boundary is listed only where a wave doubles the cell. The softest mode there has 53% of its kinetic energy on Ba, 17% on O, 15% on Te and 14% on Fe, and moves the atoms mostly perpendicular to c.", "The forces are those of its calculated antiferromagnetic order at 0 K."]}, "run_times": {"this_property": ["r²SCAN+U single point, 91 runs (spin-polarised): from 27 s (30 atoms, 72 k-points) to 2.1 min (60 atoms, 36 k-points) on 16 vCPUs, summing to 2.1 h.", "PBEsol+U single point, 2 runs (30 atoms, spin-polarised): 21 s (32 k-points) and 3.0 min (147 k-points) on 4 vCPUs (Intel Xeon).", "PBEsol+U relaxation (30 atoms, 32 k-points, spin-polarised, 8 steps): 72 s on 4 vCPUs (Intel Xeon 6975P-C).", "PBEsol+U single point with band energies (30 atoms, 147 k-points, bands at 52 k-points, spin-polarised): 1.9 min on 16 vCPUs (AMD EPYC).", "PBEsol+U single point with band energies (30 atoms, 147 k-points, bands at 16 k-points, spin-polarised): 91 s on 4 vCPUs (Intel Xeon 6975P-C).", "PBEsol+U DFPT permittivity and Born charges with their ground state (30 atoms, 50 k-points, 72-point k-mesh for the field's response in a reduced basis, spin-polarised): 5.8 min on 16 vCPUs (AMD EPYC).", "phonopy, phonon spectrum and thermal properties from given force constants (30 atoms): 5 s on 4 vCPUs (AMD EPYC).", "phonopy, phonon density of states from given force constants (30 atoms): 3 s on 4 vCPUs (AMD EPYC).", "phonopy, phonon dispersion from given force constants (30 atoms): 2 s on 4 vCPUs (AMD EPYC).", "Together these used 36 vCPU-hours."]}}